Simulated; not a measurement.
{"material": "amorphous SiO₂/largely crystalline HfO₂ with an oxide layer of 50% Ga and 50% Sc", "family": "dipole layers between amorphous silica and largely crystalline hafnia", "design": {"dopant": "Ga", "codopant": "Sc", "share": 50}, "added_cations_1e14_per_cm2": {"Ga": 3.63, "Sc": 3.63}, "method": "Learned potentials made this structure. NEP89 quenched the two films, and PET-MAD relaxed them, and then, with every mass set to 25 u, melted the middle of the stack at 5000 K, held it at 3200 K for 4.5 ps, cooled it to 1400 K in 9 ps and then to 100 K, and relaxed it. r²SCAN at 500 eV (PAW, Γ point, dipole correction) then relaxed it for up to 12 steps, towards 0.12 eV/Å. Atoms tagged 0 stayed where the potentials put them, and those tagged 2 moved as one body. The undoped stacks' and crystalline oxides' values were calculated beforehand in the DFT code, with the same PAW files. A threshold shift is the vacuum step of a blank, which is the same stack with a layer of HfO₂, less this stack's.", "check_against_measurements": "This method missed its check: for six elements, differences between mean shifts were 0.32 V off, where 0.25 was allowed and predicting no change gives 0.44. That supports a large change's direction, and not its size. The other quantities are unchecked. No measured shift was compared for Ga. Measured with Sc alone, in other stacks: −0.05 V for a whole film of its oxide, with fixed charge taken out (Adachi et al., ECS Transactions 11(4), 157, 2007).", "limits": "There is no silicon channel, gate metal or fixed charge, and the layer was put at the interface by hand. The potentials have no explicit long-range electrostatics. PET-MAD's energies favour large dipoles more than r²SCAN's do, so it probably exaggerates differences between layers. The slab's free faces can set its gap. The melt's height is fixed by an assumed volume for each oxide, which the added thickness mostly repeats.", "note": "This is one small glass. Its step scatters from glass to glass by 0.6 to 1.2 V, depending on the layer, so only the mean of many is a prediction. A state's shares are as the DFT code divides it among the atoms, and another division would give other shares.", "zero_of_the_shifts": "The blank only adds HfO₂ to HfO₂, which should shift nothing, yet its vacuum step lies 0.26 ± 0.05 V from that of the stack with no layer, for an unknown cause. So the zero of these shifts is unsure by about that much, and those from the blank were mostly more negative than the measured ones. This layer's mean shift is negative from the blank and positive from the stack with no layer, so the calculation doesn't show which way it moves a threshold.", "threshold_shift_of_all_cells_V": {"mean": -0.052, "standard_error": 0.061, "cells": 126, "mean_from_the_stack_with_no_layer": 0.207}, "r2SCAN": {"vacuum_step_hafnia_less_silica_eV": -1.169, "slab_gap_eV": 3.698, "highest_filled_state_shares": {"O": 0.94, "Si": 0.0, "Hf": 0.04, "Ga": 0.0, "Sc": 0.02}, "lowest_empty_state_shares": {"O": 0.51, "Si": 0.05, "Hf": 0.02, "Ga": 0.3, "Sc": 0.12}, "threshold_shift_V": -0.737, "largest_force_left_eV_per_angstrom": 0.105, "dopants": {"Ga": {"effective_coordination_number": 3.76, "oxygen_bond_angstrom": 1.848, "share_of_its_oxygens_on_Si": 0.75, "share_of_its_oxygens_on_Hf": 0.17}, "Sc": {"effective_coordination_number": 4.73, "oxygen_bond_angstrom": 2.055, "share_of_its_oxygens_on_Si": 0.72, "share_of_its_oxygens_on_Hf": 0.39}}, "Si_O_Si_bridges": 35, "oxygens_on_one_Si": 26, "O_O_bonds": 0}, "structure_from_the_learned_potentials": {"cell_angstrom": [10.5, 10.5, 29.0], "elements": "O O O O O Si O Si O O O O Si O Si O Si O Si O O O O Si O Si Si Si O Si O O O Si O Si Si O Si Si O O Si O O Si O Si O O O O O O O Si Si O O O O Si O O O O O O Si O O Si O Hf O O O O Hf Hf O O Hf O O Hf O O Hf O Hf O O O O O Hf O Hf O O O O O O O Hf O O O Hf Hf Hf O O Hf O Hf Hf O O O Hf Hf Hf O O O O O O Hf Hf Hf O O Hf O O O O O O Hf Ga O O O O O Sc O O Sc O O O Sc O O Ga Ga Sc Ga", "tags": "00010111010101100110000000010110111000000010110111001100010111111011110112222121121122112121222212112222122121122112121222111122211211121111121211111111111111111111", "positions_angstrom": [[1.98, 3.914, 8.047], [7.871, 2.614, 8.165], [5.545, 5.747, 6.669], [1.163, 6.882, 14.801], [4.013, 0.08, 6.089], [3.486, 3.134, 11.492], [4.206, 6.775, 8.999], [0.649, 5.858, 11.519], [9.98, 6.447, 5.287], [9.212, 9.675, 11.828], [4.756, 4.007, 8.437], [3.969, 2.542, 17.81], [0.583, 4.335, 8.777], [5.631, 8.289, 10.628], [1.089, 1.776, 12.053], [0.914, 9.46, 9.027], [7.845, 2.907, 6.55], [10.107, 4.998, 12.372], [2.675, 0.641, 9.92], [8.814, 4.104, 6.029], [8.344, 1.584, 5.715], [6.611, 7.559, 8.346], [1.002, 4.284, 5.634], [5.262, 9.753, 6.705], [1.362, 9.98, 6.513], [8.335, 0.04, 6.237], [10.143, 5.045, 6.128], [8.701, 0.786, 11.898], [5.351, 8.254, 6.082], [10.107, 3.381, 16.435], [1.157, 0.979, 10.628], [2.798, 0.661, 8.341], [10.44, 7.342, 11.203], [8.479, 9.133, 15.765], [1.88, 3.158, 11.961], [9.176, 7.733, 5.926], [5.084, 4.227, 6.867], [10.095, 8.07, 7.222], [2.203, 3.553, 6.459], [0.196, 9.522, 7.578], [6.27, 3.27, 6.299], [4.989, 9.603, 8.292], [5.052, 3.376, 16.735], [9.394, 0.018, 7.492], [8.689, 1.26, 10.345], [4.557, 5.221, 9.578], [2.123, 1.965, 6.154], [1.994, 7.421, 13.554], [7.447, 1.177, 12.769], [7.846, 6.753, 11.307], [6.756, 10.362, 6.576], [8.835, 9.25, 5.308], [2.919, 9.758, 10.767], [4.511, 2.877, 12.686], [10.26, 2.956, 8.95], [2.582, 0.539, 6.741], [6.294, 7.138, 6.799], [3.612, 1.808, 10.523], [7.734, 7.048, 6.118], [3.465, 8.075, 13.906], [8.213, 3.835, 10.472], [6.224, 6.954, 11.376], [5.897, 7.176, 12.941], [1.992, 6.275, 12.366], [3.563, 4.489, 10.62], [10.331, 5.324, 7.73], [5.782, 5.606, 10.591], [0.936, 5.175, 10.095], [8.74, 2.675, 9.516], [4.878, 5.079, 19.211], [3.7, 4.014, 6.051], [5.242, 8.123, 9.059], [9.733, 9.983, 15.139], [1.832, 7.324, 22.185], [5.33, 0.64, 23.713], [0.082, 0.954, 21.886], [5.328, 3.448, 23.65], [8.923, 4.644, 19.116], [8.833, 2.073, 22.18], [8.72, 0.818, 18.305], [3.28, 10.484, 18.568], [1.83, 0.641, 23.708], [3.564, 3.766, 19.657], [1.372, 8.793, 12.866], [5.333, 8.701, 23.659], [5.333, 7.325, 22.189], [7.318, 9.127, 14.631], [1.85, 4.87, 19.68], [3.583, 9.989, 23.284], [7.966, 9.85, 17.121], [0.083, 9.991, 23.282], [5.433, 2.136, 15.75], [3.581, 0.955, 21.892], [8.832, 5.888, 23.71], [5.327, 5.887, 23.712], [7.086, 8.733, 21.707], [5.121, 0.588, 17.701], [0.081, 6.207, 21.89], [0.511, 0.928, 14.807], [5.328, 7.547, 20.176], [1.83, 5.887, 23.706], [3.581, 6.208, 21.89], [1.828, 3.448, 23.645], [7.081, 6.208, 21.897], [4.347, 4.73, 16.294], [3.575, 3.477, 21.695], [0.079, 4.737, 23.275], [7.025, 7.025, 18.164], [0.081, 8.728, 21.704], [3.925, 7.5, 17.839], [0.219, 3.834, 19.632], [3.578, 4.738, 23.276], [5.33, 2.073, 22.183], [8.834, 2.24, 19.924], [5.608, 9.786, 19.101], [7.083, 9.991, 23.288], [6.832, 1.556, 18.346], [1.83, 2.072, 22.177], [7.082, 8.488, 19.594], [1.835, 8.699, 23.654], [8.83, 3.449, 23.649], [0.076, 3.479, 21.692], [5.387, 8.681, 14.74], [5.271, 6.147, 17.5], [1.822, 1.246, 18.088], [1.804, 2.262, 19.936], [7.08, 3.482, 21.697], [7.082, 0.958, 21.899], [8.833, 8.7, 23.662], [0.066, 7.437, 18.144], [1.873, 8.084, 20.049], [7.08, 4.738, 23.281], [7.046, 3.308, 19.405], [3.737, 8.602, 19.451], [8.866, 7.399, 20.066], [8.836, 0.642, 23.71], [10.482, 8.722, 19.55], [0.274, 0.101, 18.504], [5.291, 2.539, 20.128], [6.39, 3.97, 17.535], [9.038, 2.242, 16.846], [3.59, 8.731, 21.703], [5.984, 6.822, 15.55], [8.833, 7.327, 22.19], [8.969, 7.863, 12.278], [5.021, 9.766, 16.286], [4.92, 10.383, 13.538], [8.623, 9.865, 19.7], [1.842, 0.788, 16.157], [1.863, 0.896, 13.216], [3.201, 9.848, 12.784], [10.052, 1.582, 12.58], [9.674, 4.979, 16.31], [0.725, 9.211, 10.907], [0.702, 3.15, 17.695], [8.735, 6.84, 13.789], [7.222, 4.51, 13.389], [8.962, 6.38, 18.053], [0.228, 2.86, 15.037], [8.926, 7.612, 16.192], [9.968, 6.474, 15.175], [8.336, 4.783, 11.978], [5.758, 1.746, 13.708], [6.917, 6.113, 14.152]]}, "structure_after_r2SCAN": {"cell_angstrom": [10.5, 10.5, 29.0], "elements": "O O O O O Si O Si O O O O Si O Si O Si O Si O O O O Si O Si Si Si O Si O O O Si O Si Si O Si Si O O Si O O Si O Si O O O O O O O Si Si O O O O Si O O O O O O Si O O Si O Hf O O O O Hf Hf O O Hf O O Hf O O Hf O Hf O O O O O Hf O Hf O O O O O O O Hf O O O Hf Hf Hf O O Hf O Hf Hf O O O Hf Hf Hf O O O O O O Hf Hf Hf O O Hf O O O O O O Hf Ga O O O O O Sc O O Sc O O O Sc O O Ga Ga Sc Ga", "tags": "00010111010101100110000000010110111000000010110111001100010111111011110112222121121122112121222212112222122121122112121222111122211211121111121211111111111111111111", "positions_angstrom": [[1.98, 3.914, 8.047], [7.871, 2.614, 8.165], [5.545, 5.747, 6.669], [1.328, 6.931, 14.764], [4.013, 0.08, 6.089], [3.528, 3.186, 11.475], [4.212, 6.796, 9.001], [0.724, 5.891, 11.506], [9.98, 6.447, 5.287], [9.315, 9.726, 11.829], [4.756, 4.007, 8.437], [4.298, 2.62, 17.741], [0.583, 4.335, 8.777], [5.666, 8.299, 10.624], [1.135, 1.828, 12.06], [0.914, 9.46, 9.027], [7.845, 2.907, 6.55], [10.196, 5.01, 12.355], [2.718, 0.703, 9.922], [8.814, 4.104, 6.029], [8.344, 1.584, 5.715], [6.611, 7.559, 8.346], [1.002, 4.284, 5.634], [5.262, 9.753, 6.705], [1.362, 9.98, 6.513], [8.335, 0.04, 6.237], [10.143, 5.045, 6.128], [8.788, 0.821, 11.888], [5.351, 8.254, 6.082], [10.531, 3.53, 16.282], [1.205, 1.024, 10.631], [2.798, 0.661, 8.341], [10.512, 7.376, 11.215], [8.664, 9.236, 15.643], [1.935, 3.202, 11.939], [9.176, 7.733, 5.926], [5.084, 4.227, 6.867], [10.095, 8.07, 7.222], [2.203, 3.553, 6.459], [0.196, 9.522, 7.578], [6.27, 3.27, 6.299], [4.989, 9.603, 8.292], [5.352, 3.469, 16.666], [9.394, 0.018, 7.492], [8.723, 1.265, 10.328], [4.592, 5.247, 9.568], [2.123, 1.965, 6.154], [2.148, 7.456, 13.504], [7.526, 1.206, 12.75], [7.925, 6.792, 11.264], [6.756, 10.362, 6.576], [8.835, 9.25, 5.308], [2.988, 9.829, 10.765], [4.571, 2.923, 12.652], [10.26, 2.956, 8.95], [2.582, 0.539, 6.741], [6.294, 7.138, 6.799], [3.659, 1.885, 10.475], [7.734, 7.048, 6.118], [3.614, 8.126, 13.86], [8.245, 3.851, 10.468], [6.302, 6.965, 11.34], [6.008, 7.182, 12.913], [2.089, 6.309, 12.315], [3.604, 4.555, 10.629], [10.331, 5.324, 7.73], [5.853, 5.627, 10.541], [0.959, 5.2, 10.072], [8.747, 2.679, 9.514], [5.258, 5.123, 19.172], [3.7, 4.014, 6.051], [5.251, 8.135, 9.066], [9.923, 10.058, 15.012], [2.171, 7.396, 22.091], [5.668, 0.713, 23.619], [0.42, 1.026, 21.792], [5.667, 3.52, 23.557], [9.235, 4.73, 19.063], [9.171, 2.146, 22.086], [9.083, 0.883, 18.183], [3.629, 10.579, 18.439], [2.168, 0.713, 23.614], [3.906, 3.828, 19.58], [1.519, 8.815, 12.818], [5.672, 8.773, 23.565], [5.671, 7.397, 22.096], [7.507, 9.16, 14.498], [2.201, 4.943, 19.625], [3.921, 10.062, 23.19], [8.148, 10.031, 16.963], [0.422, 10.064, 23.188], [5.715, 2.22, 15.686], [3.92, 1.027, 21.799], [9.171, 5.961, 23.616], [5.666, 5.959, 23.619], [7.424, 8.805, 21.614], [5.508, 0.673, 17.604], [0.42, 6.279, 21.797], [0.556, 1.174, 14.88], [5.642, 7.635, 20.078], [2.169, 5.96, 23.612], [3.92, 6.28, 21.796], [2.167, 3.52, 23.552], [7.42, 6.281, 21.804], [4.606, 4.816, 16.27], [3.914, 3.55, 21.602], [0.418, 4.809, 23.181], [7.317, 7.105, 18.088], [0.42, 8.8, 21.611], [4.202, 7.592, 17.783], [0.557, 3.928, 19.554], [3.916, 4.81, 23.183], [5.669, 2.146, 22.09], [9.198, 2.31, 19.784], [5.959, 9.899, 19.032], [7.422, 10.063, 23.195], [7.24, 1.704, 18.2], [2.169, 2.145, 22.083], [7.393, 8.557, 19.511], [2.173, 8.771, 23.56], [9.169, 3.522, 23.555], [0.415, 3.551, 21.598], [5.559, 8.758, 14.649], [5.549, 6.242, 17.458], [2.162, 1.322, 17.987], [2.131, 2.345, 19.836], [7.418, 3.554, 21.604], [7.42, 1.031, 21.805], [9.172, 8.772, 23.568], [0.368, 7.512, 18.03], [2.207, 8.165, 19.953], [7.418, 4.811, 23.188], [7.377, 3.411, 19.311], [4.06, 8.722, 19.368], [9.188, 7.481, 19.973], [9.175, 0.714, 23.616], [10.825, 8.783, 19.44], [0.635, 0.166, 18.45], [5.639, 2.578, 20.026], [6.715, 4.069, 17.422], [9.677, 2.094, 16.465], [3.929, 8.804, 21.609], [6.177, 6.917, 15.524], [9.171, 7.399, 22.096], [9.027, 7.913, 12.255], [5.294, 9.842, 16.216], [5.026, 10.449, 13.505], [8.948, 9.928, 19.518], [2.023, 0.906, 16.07], [1.886, 0.947, 13.22], [3.267, 9.945, 12.794], [10.086, 1.69, 12.564], [9.886, 5.053, 16.267], [0.806, 9.246, 10.915], [1.012, 3.299, 17.615], [8.855, 6.855, 13.752], [7.317, 4.535, 13.374], [9.247, 6.463, 17.983], [0.72, 3.198, 14.874], [9.137, 7.739, 16.133], [10.126, 6.558, 15.11], [8.434, 4.798, 11.967], [5.864, 1.817, 13.643], [7.051, 6.151, 14.123]]}, "run_times": ["melt and quench of 2 cells with the learned potential PET-MAD, 64 runs (164 atoms): 2,582 to 6,351 s each on 4 vCPUs (AMD EPYC, Intel Xeon).", "r²SCAN relaxation, 127 runs (164 atoms): 113 to 1,102 s each on 16 vCPUs (AMD EPYC, Intel Xeon).", "HSE06 single point, 4 runs (164 atoms): 692 to 893 s each on 16 vCPUs (AMD EPYC, Intel Xeon)."]}